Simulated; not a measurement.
{"formula": "Rb3ZnBr6", "space_group": "Cmc2_1", "property": "electric field gradients and quadrupole couplings", "method": {"name": "r²SCAN+rVV10", "program": "dft", "known_error": "In our tests on 74 crystals, 83 quadrupole couplings of various elements lay typically 10% from the measured ones, and within 25% four times in five, though small ones can be far off."}, "notes": ["The gradients are for atoms at rest. Vzz is the tensor's principal value of largest size. A coupling is the size of eQVzz/h, for the isotope's tabulated quadrupole moment Q (Stone, IAEA, INDC(NDS)-0833, 2021). A site's number counts its element's sites in the structure's order."], "caution": "Some of these results are doubtful; see the notes after them.", "values": {"sites": {"Rb1": {"Vzz_1e21_V_per_m2": -2.94, "asymmetry": 0.58, "isotope": "87Rb", "quadrupole_coupling_size_MHz": 9.48, "highest_NQR_line_MHz": 4.99}, "Rb2": {"Vzz_1e21_V_per_m2": -4.06, "asymmetry": 0.45, "isotope": "87Rb", "quadrupole_coupling_size_MHz": 13.1, "highest_NQR_line_MHz": 6.77}, "Zn": {"Vzz_1e21_V_per_m2": 0.74, "asymmetry": 0.13, "isotope": "67Zn", "quadrupole_coupling_size_MHz": 2.18, "highest_NQR_line_MHz": 0.653}, "Br1": {"Vzz_1e21_V_per_m2": 19.1, "asymmetry": 0.12, "Vzz_axis": "along c (towards a neighbouring Zn)", "isotope": "79Br", "quadrupole_coupling_size_MHz": 143, "highest_NQR_line_MHz": 71.5}, "Br2": {"Vzz_1e21_V_per_m2": 21.9, "asymmetry": 0.29, "Vzz_axis": "towards a neighbouring Zn", "isotope": "79Br", "quadrupole_coupling_size_MHz": 163, "highest_NQR_line_MHz": 82.8}, "Br3": {"Vzz_1e21_V_per_m2": 23.0, "asymmetry": 0.25, "Vzz_axis": "towards a neighbouring Zn", "isotope": "79Br", "quadrupole_coupling_size_MHz": 172, "highest_NQR_line_MHz": 86.8}, "Br4": {"Vzz_1e21_V_per_m2": 52.2, "asymmetry": 0.03, "Vzz_axis": "along c (towards a neighbouring Br)", "isotope": "79Br", "quadrupole_coupling_size_MHz": 390, "highest_NQR_line_MHz": 195}}}, "structure": {"cell": {"a": 14.19, "b": 18.156, "c": 6.06}, "sites": [["Rb", "4a", 0, 0.1198, 0], ["Rb", "8b", 0.1818, 0.385, 0.0399], ["Zn", "4a", 0, 0.2968, 0.5903], ["Br", "4a", 0, 0.2879, 0.1963], ["Br", "4a", 0, 0.4267, 0.6751], ["Br", "8b", 0.144, 0.2357, 0.699], ["Br", "8b", 0.1575, 0.0028, 0.2725]], "relaxed_in": "r²SCAN+rVV10", "starting_structure": "a calculated one from the Alexandria database"}, "ground_state": {"method": "r²SCAN+rVV10", "program": "dft", "energy_above_hull_meV_per_atom": 87, "magnetic_order": "none"}, "notes_on_the_results": {"notes": ["By Löwdin's projections, Br2's p orbital along the axis of Vzz holds 1.79 electrons, and the two across it 1.95 each on average; Br3's p orbital along the axis of Vzz holds 1.79 electrons, and the two across it 1.95 each on average; Br4's p orbital along the axis of Vzz holds 1.49 electrons, and the two across it 1.96 each on average. These counts move charge from anions to cations, so they compare only between sites with like neighbours, and to about 0.03 electron. In our tests such counts followed large changes of a gradient, but not always those of about 10%.", "At Rb1, Rb2 and Zn, a coarser mesh of k-points may change the gradient by up to a quarter, or by 0.04 × 10²¹ V/m² where it is small.", "The remaining notes are on the crystal's structure and ground state.", "In our runs, under 1% of the halogen-rich crystals that began from a measured structure were metals without moments. So the real crystal may distort, split its valences or take moments, and have a gap, though HSE06 seldom opened one in such a metal's own structure."]}, "run_times": {"this_property": ["r²SCAN+rVV10 single point with electric field gradients, 2 runs (20 atoms): 43 s (120 k-points) and 1.8 min (288 k-points) on 16 vCPUs (Intel Xeon).", "r²SCAN+rVV10 single point (20 atoms, 120 k-points): 72 s on 16 vCPUs (Intel Xeon).", "Together these used 59 vCPU-minutes."]}}